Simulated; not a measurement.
{"formula": "YAgZn2", "space_group": "Cmcm", "property": "Bader charges", "method": {"name": "r²SCAN, with Bader's analysis of the density", "program": "our DFT code", "known_error": "In our tests on over 100 crystals, our DFT code's and VASP's mean charges of an element differed by 0.01 e in the median, and by about 0.3 e at most, in perchlorates, where our DFT code's match a calculation with all the electrons."}, "notes": ["A Bader charge is not an oxidation state: in a salt it's usually smaller, and in an alloy it also counts how the atoms share the space.", "Our own script averages the atoms' charges, and gives any maximum of the density on a bond between two like atoms of a non-metal or metalloid to those atoms.", "Electrons between the atoms, as in an electride, count as an atom's unless the density has a maximum there."], "values": {"mean_charges_e": {"Y": 1.67, "Ag": -0.92, "Zn": -0.37}, "mean_basin_volumes_Å3": {"Y": 16.4, "Ag": 22.9, "Zn": 18.3}}, "structure": {"cell": {"a": 4.551, "b": 10.073, "c": 6.619}, "sites": [["Y", "4c", 0, 0.0952, 0.25], ["Ag", "4c", 0, 0.7979, 0.25], ["Zn", "8f", 0, 0.3813, 0.0606]], "relaxed_in": "r²SCAN", "starting_structure": "a calculated one from the Alexandria database"}, "ground_state": {"method": "r²SCAN", "program": "our DFT code", "energy_above_hull_meV_per_atom": 47, "magnetic_order": "none"}, "run_times": {"this_property": ["Our DFT code, r²SCAN single point with Bader charges (8 atoms, 576 k-points): 32 s on 4 vCPUs (AMD EPYC)."]}}